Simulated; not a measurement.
{"formula": "SrRu2P2", "space_group": "I4/mmm", "property": "surface energy and work function", "of": {"face": "(1 0 3)", "termination": "Ru, with P at 0.55 Å beneath it as cut"}, "method": {"name": "r²SCAN on a slab", "program": "dft", "known_error": "In our r²SCAN tests, work functions were 0.2 eV too low on average and up to 0.7 (37 faces of 16 crystals), and five elements' mean surface energies within 21% of measurement; compounds' are untested."}, "notes": ["Those differ slightly, which adds to the error of any difference between the runs, and can by itself fail a check.", "The surface stress is rough: in our test on one face of a metal, it went from 0.8 to 1.9 N/m with the mesh and the thickness.", "The cut breaks 12.0 Sr–P (3.32 Å), 6.0 Ru–P (2.31 Å) and 6.0 Ru–Ru (2.85 Å) bonds per nm², for the two new faces together.", "The slab is bare and stoichiometric. A learned potential (PET-OMat) chose its cut and starting positions, from which r²SCAN relaxed it. A reconstruction may have been missed, and no other thickness was tried."], "structure": {"cell": {"a": 4.032, "c": 11.32}, "sites": [["Sr", "2a", 0, 0, 0], ["Ru", "4d", 0, 0.5, 0.25], ["P", "4e", 0, 0, 0.3497]], "relaxed_in": "r²SCAN", "starting_structure": "a calculated one from the Materials Project", "slab": {"atoms": 30, "thickness_A": 16.5, "surface_cell": {"a": 4.03, "b": 8.53, "gamma": 103.7}}}, "values": {"surface_energy_J_per_m2": 1.32, "work_function_eV": 3.84, "tensile_surface_stress_averaged_over_directions_N_per_m": 1.2, "outer_atoms_move_out_from_slab_middle_A": {"Ru": -0.14}}, "ground_state": {"method": "r²SCAN", "program": "dft", "energy_above_hull_meV_per_atom": 0, "magnetic_order": "none"}, "run_times": {"this_property": ["The learned potential PET-OMat, first guess at the structure, which DFT may not use (5 atoms): 11 s on 4 vCPUs (Intel Xeon).", "The learned potential PET-OMat, screening and relaxations of candidate slabs, 3 runs (at most 112 atoms): from 35 s (1 face) to 88 s (12 faces) on 16 vCPUs (AMD EPYC), summing to 2.8 min.", "r²SCAN relaxation in a fixed cell, 3 runs (cell with vacuum): from 27 s (20 atoms, 81 k-points, 5 steps) to 45 s (30 atoms, 45 k-points, 5 steps) on 16 vCPUs (AMD EPYC), summing to 1.8 min.", "r²SCAN single point (30 atoms, 100 k-points, cell with vacuum): 62 s on 16 vCPUs (AMD EPYC).", "r²SCAN single point, 3 runs: from 18 s (10 atoms, 1,200 k-points) to 72 s (30 atoms, 98 k-points, cell with vacuum) on 16 vCPUs (AMD EPYC), summing to 2.0 min.", "r²SCAN single point, 2 runs (5 atoms): 52 s (2,352 k-points) and 53 s (3,528 k-points) on 4 vCPUs (AMD EPYC).", "Together these used 2.2 vCPU-hours.", "These runs were for 3 cuts of its faces together."]}}